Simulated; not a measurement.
{"formula": "Fe3Sn2Ge", "space_group": "P6/mmm", "property": "plasma frequency and Fermi velocity", "method": {"name": "r²SCAN", "program": "The DFT code and BoltzTraP2 26.3.1", "known_error": "In our tests on 28 metals, its plasma frequencies missed the measured ones by 13% in the median and were mostly too high, most of all in the magnets Fe and FeSn, at 1.7 and 2.6 times the measured."}, "notes": ["BoltzTraP2 interpolated the bands from 168 irreducible k-points. The sums over the Fermi surface are at 300 K, without spin–orbit coupling. The plasma frequency is Drude's, unscreened. All electrons are taken to have one mean free path λ, which isn't calculated. Correlations that make electrons heavier are left out.", "These are the figures of the magnetic order that is given, and can change much with that order.", "The remaining notes are on the crystal's structure and ground state.", "r²SCAN puts the magnetic metals Cr, Fe and Co too low in energy beside many of their compounds, so one that has been made can seem unstable, most of all where that element is among its competing phases. r²SCAN puts grey tin, the reference for Sn, about 0.1 eV per atom too far below white tin, the metal (against the real difference in Mehl et al., arXiv:2010.07168). So a metal's formation energy can be about 0.1 eV too high for each Sn atom, as our fit to measured intermetallics also finds, with a wide scatter. That changes its energy above the hull only where elemental Sn is a competing phase.", "r²SCAN can give a metal moments that are too large, or that the real one lacks, and can choose the wrong order."], "structure": {"cell": {"a": 5.122, "c": 4.573}, "sites": [["Fe", "3f", 0.5, 0, 0], ["Sn", "2d", "1/3", "2/3", 0.5], ["Ge", "1a", 0, 0, 0]], "relaxed_in": "r²SCAN", "starting_structure": "a calculated one from the Open Quantum Materials Database"}, "values": {"plasma_frequency_eV": 4.44, "rms_fermi_velocity_1e5_m_per_s": 5.45, "resistivity_times_mean_free_path_1e-16_ohm_m2": 14.8, "lowest_plasma_frequency_eV": 4.06, "highest_plasma_frequency_eV": 5.11, "resistivity_times_mean_free_path_along_best_axis_1e-16_ohm_m2": 11.0, "resistivity_times_mean_free_path_along_worst_axis_1e-16_ohm_m2": 17.9, "spin_polarisation_of_current_percent": 46}, "ground_state": {"method": "r²SCAN", "program": "dft", "energy_above_hull_meV_per_atom": 117, "magnetic_order": "ferromagnetic"}, "notes_on_the_results": {"notes": ["The plasma frequency is 4.06 eV in the ab plane and 5.11 along c, with a root mean square of 4.44.", "The resistivity times λ is 17.9 × 10⁻¹⁶ Ω m² in the ab plane and 11.0 along c, with a harmonic mean of 14.8.", "The mean plasma frequency is 3.80 eV for the majority spin and 2.30 eV for the minority spin, which add in squares. In these sums the two spins have 0.26 and 0.18 states per eV and atom, with root-mean-square velocities of 6.10 and 4.38 × 10⁵ m/s. With one relaxation time, the current's spin polarisation is 46%, in favour of the majority spin."]}, "run_times": {"this_property": ["r²SCAN single point with band energies (6 atoms, 1,200 k-points, bands at 72 k-points, spin-polarised): 30 s on 4 vCPUs (AMD EPYC).", "r²SCAN single point with band energies, 2 runs (6 atoms, 1,200 k-points, spin-polarised): 11 s (bands at 168 k-points) and 18 s (bands at 320 k-points) on 16 vCPUs (AMD EPYC).", "BoltzTraP2, band interpolation and Boltzmann transport, 2 runs (6 atoms, 11 bands): 16 s (72 irreducible k-points) and 16 s (168 irreducible k-points) on 4 vCPUs (AMD EPYC).", "Together these used 12 vCPU-minutes."]}}